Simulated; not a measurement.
{"formula": "VPt3", "space_group": "I4/mmm", "property": "magnetic moments under pressure", "method": {"name": "r²SCAN, from cells of slightly less and more volume with the shape and atoms relaxed, at 0 K", "program": "dft", "known_error": "In our tests of r²SCAN on three strongly magnetic metals, the net moment's fall with pressure was within 12% of the measured one in two of them, but three times too small in YFe₂, and in 29 crystals whose d ln m/d ln V was 1 or more, another meta-GGA found no magnetic order in half, and typically differed by a factor of two in the rest."}, "notes": ["The values leave out spin–orbit coupling.", "The remaining notes are on the crystal's structure and ground state.", "r²SCAN can give a metal moments that are too large, or that the real one lacks, and can choose the wrong order."], "structure": {"cell": {"a": 3.861, "c": 7.904}, "sites": [["V", "2a", 0, 0, 0], ["Pt", "2b", 0, 0, 0.5], ["Pt", "4d", 0, 0.5, 0.25]], "relaxed_in": "r²SCAN", "starting_structure": "a measured one from the Crystallography Open Database"}, "values": {"log_moment_slope_with_log_volume": 2.41, "hydrostatic_bulk_modulus_GPa": 255}, "ground_state": {"method": "r²SCAN", "program": "dft", "energy_above_hull_meV_per_atom": 0, "magnetic_order": "antiferromagnetic"}, "notes_on_the_results": {"notes": ["With 2% less and more volume (steps of 0.02 in ln V), and the shape and atoms relaxed, in the same magnetic order, the pressure changes by +5.38 and −4.83 GPa, which is a bulk modulus of 255 GPa. Each 1% of volume changes a by 0.32% and c by 0.36%.", "The integral of the spin density's size, which is 0.45 μB per atom, changes by −4.76% when squeezed and by +4.86% when stretched, so d ln m/d ln V is 2.41."]}, "run_times": {"this_property": ["r²SCAN relaxation in a fixed cell, 8 runs (8 atoms, 800 k-points, spin-polarised, 1 step): 19 to 82 s each on 16 vCPUs, summing to 5.5 min."]}}